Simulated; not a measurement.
{"formula": "Li4O(CO3)", "space_group": "Cm", "property": "effective masses", "method": {"name": "r²SCAN without spin–orbit coupling or phonons, as the bare bands' conductivity masses, averaged over each edge's carriers at 300 K", "program": "The DFT code and BoltzTraP2 26.3.1", "known_error": "In our tests against HSE06 with spin–orbit coupling, r²SCAN's mean masses were 8% off for the electrons of 12 semiconductors and 13% off for the holes of nine, which were mostly too light."}, "notes": ["A carrier's mass is the harmonic mean over directions.", "The distance to the next band is the least at one k-point, among the states within 0.1 eV of the edge.", "Values are capped at 50 mₑ. A heavier mass is only rough, and the interpolation's noise can make it far too light.", "Coordinates of k are in the reciprocal axes of the conventional cell.", "The remaining notes are on the crystal's structure and ground state.", "The gap in r²SCAN is typically 20 to 30% too narrow, by our tests."], "caution": "The crystal's structure or ground state is in some doubt; see the notes after the results.", "values": {"electron_mass_mₑ": 1.1, "electron_masses_by_direction_mₑ": {"at 17° from a": 0.93, "along b": 1.0, "at 17° from the normal to the ab plane": 1.6}, "electron_density_of_states_mass_mₑ": 1.1, "effective_density_of_conduction_states_at_300_K_per_cm3": 2.8e+19, "conduction_bottom_at": "Γ", "distance_to_the_next_conduction_band_eV": 0.52, "hole_mass_mₑ": 2.9, "hole_masses_by_direction_mₑ": {"along c": 0.97, "along b": "over 50", "normal to the bc plane": "over 50"}, "hole_density_of_states_mass_mₑ": 14, "effective_density_of_valence_states_at_300_K_per_cm3": 1.3e+21, "valence_top_at": "zone-boundary point k = (0.5, 0.5, 0)", "distance_to_the_next_valence_band_eV": 0.18}, "structure": {"cell": {"a": 7.593, "b": 7.494, "c": 3.143, "beta": 97.19}, "sites": [["Li", "2a", 0, 0, 0], ["Li", "2a", 0.3066, 0, 0.0945], ["Li", "4b", 0.1468, 0.2445, 0.5672], ["C", "2a", 0.6043, 0, 0.9708], ["O", "2a", 0.1547, 0, 0.547], ["O", "2a", 0.7498, 0, 0.8045], ["O", "4b", 0.0278, 0.3511, 0.0435]], "relaxed_in": "r²SCAN", "starting_structure": "a calculated one from the Materials Project"}, "ground_state": {"method": "r²SCAN", "program": "dft", "energy_above_hull_meV_per_atom": 74, "magnetic_order": "none"}, "notes_on_the_results": {"notes": ["The valence band comes within 0.02 eV of its top at Γ too.", "Holes, whose edge lies at the zone-boundary point k = (0.5, 0.5, 0): 0.97 mₑ along c, 130 along b and 1400 normal to the bc plane, with a harmonic mean of 2.88. Their band comes within 0.02 eV of that edge at Γ, where the gap counts as direct. Their density-of-states mass, with all bands and valleys, is 13.6 mₑ. At the edge's own wavevector, the next band lies 0.32 eV lower. Among the states within 0.1 eV of the edge, that vertical distance falls to about 0.18 eV.", "The remaining notes are on the crystal's structure and ground state.", "Learned potentials relaxed some other structures of this formula and put them higher, and DFT didn't calculate them, so one may still be lower."]}, "run_times": {"this_property": ["r²SCAN single point with band energies, 2 runs (9 atoms, 108 k-points): 12 s (bands at 186 k-points) and 12 s (bands at 262 k-points) on 4 vCPUs (Intel Xeon).", "r²SCAN single point with band energies, 3 runs (9 atoms, 108 k-points): from 6 s to 9 s (both of those: bands at 320 k-points) on 16 vCPUs (Intel Xeon), summing to 23 s.", "BoltzTraP2, band interpolation and Boltzmann transport (9 atoms, 4 bands, 708 irreducible k-points): 15 s on 4 vCPUs (AMD EPYC).", "Together these used 8.7 vCPU-minutes."]}}